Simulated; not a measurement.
{"step": "Mo(N(CH3)2)4* → Mo(N(CH3)2)3* + N(CH3)2*", "covered_by": "Si*, 20 in the cell, or 11.4 a nm²", "face": "Mo(110)", "about": "Part of a network of reactions for the thermal atomic layer deposition of Mo on itself. The slab was cut from the crystal at rev-vdW-DF2's lattice (a = 3.149 Å), and is 6.7 Å thick, with its lowest 50% of atoms held. In rev-vdW-DF2's tests of this slab with Cl, CO and an adatom, a finer k-mesh than the energies' moved an energy of adsorption by up to 0.03 eV (1.5%), a wider cell (where the site was the same) by 0.02 eV (0.8%), and more held layers by 0.02 eV (0.9%), where the percentages are of those energies' mean size. ", "method": "Plane-wave PAW DFT in our DFT code. rev-vdW-DF2 made the structures and vibrations, from starts that learned potentials proposed, and r²SCAN+rVV10, optB88-vdW and RPBE are single points on those structures. optB88-vdW is close kin to rev-vdW-DF2, so their agreement shows little. RPBE has no dispersion, so it binds large fragments too weakly, to the slab and to each other. A star marks what is adsorbed. Energies are electronic, with no zero-point energy unless they say so. PET-MAD ran with D3 dispersion. The slab is Mo100, with its lowest 50 atoms held, in a cell of 1.75 nm² by 30 Å, with a dipole correction. Its k-mesh is 2×2 shifted for structures and 3×3 for energies, which are extrapolated from a Gaussian smearing of 0.2 eV. Each energy had a search for lower electronic states. rev-vdW-DF2's also tested for a magnet, and the other methods have spin only where it found one. In a bond or a structure the slab's atoms are marked (s) and the layer's (l), and z is from the slab's highest atom under the layer alone. Atoms count as bonded within 1.22 times the sum of their covalent radii plus 0.1 Å, and hollows of different stacking aren't told apart. Wavenumbers are with the slab held still, so by the reduced mass the stretch of a bond to one of its atoms is too low, by up to about half where that atom is much the lighter. The layer is held still too, so the stretch of a heavy atom's bond to one of its light atoms can be several times too low. The layer serves as the surface. Its atoms stay near their places in the lowest arrangement found in which all touch the slab, and none of the slab's moves by over about 1.8 Å. Each energy is taken against that layer alone. Whatever the equation names is added to the whole layer. Whether such a layer would form, or last at a process's temperature, isn't tested here. Each reactant and product is at its lowest found, in a cell of its own with the whole layer. But Mo(N(CH3)2)4* was sought by landing the free molecule, so a lower form may lie behind a barrier. A path may pass through such a form, and the values still count from the given one.", "the_layer_alone_in_rev-vdW-DF2": {"copies_by_their_bonds": {"Si to 3 Mo": 12, "Si to 4 Mo": 8}, "contacts_of_bonding_length_between_copies": {"Si–Si": 28}}, "search": "The learned potential PET-MAD began 18 scans and 40 guesses with the bonds half made, and refined the lowest. DFT tried 2 of its lowest paths, and a lower one may exist. Moves between sites are taken to be faster than the step.", "known_errors": ["Against 15 barriers of small molecules on Ru, Rh, Ir and NiAl, derived from measurements (three are those of functionals that match molecular beams, one of them RPBE), the mean absolute error was 0.41 eV (46% of the mean size) in rev-vdW-DF2, 0.50 (55%) in r²SCAN+rVV10, 0.35 (39%) in optB88-vdW and 0.16 (18%) in RPBE. On average rev-vdW-DF2 put the 7 from the gas 0.56 eV (77%) too low, the 5 splittings on the surface 0.29 eV (31%) too low and the 3 recombinations 0.28 eV (22%) too high. In rev-vdW-DF2, 29 differences between them of over 0.2 eV (0.87 on average) were 58% off, and 86% had the right sign. So rev-vdW-DF2 missed our pass mark (0.2 eV and 25%, with differences under 50% off and 85% right in sign). RPBE met it. Trends between faces are barely tested. No measured case had a halogen, a precursor or a large ligand, or was on Mo or a silicide.", "In all 26 whole reactions that were checked against tabulated enthalpies (of metal halides, carbonyls and RuO₄), all four methods put the way from the gaseous precursor to the film too far uphill, by a mean 1.6 to 1.9 eV a molecule (47% to 57% of the mean size). Their spread doesn't show this error, and how it's shared among the steps is unknown.", "That check is of clean faces. Among spectators only two values were checked, water's binding among O on Ru and CO's barrier to burning among O on Rh (with 0.44 of a layer, against the measured 0.5), and the mean absolute error was 0.18 eV (20% of the mean size) in rev-vdW-DF2, 0.33 (37%) in r²SCAN+rVV10, 0.18 (21%) in optB88-vdW and 0.27 (30%) in RPBE. These are too few for a pass.", "A lower arrangement may exist. A fragment that is no step's reactant has seldom had such a start.", "Of 161 random states and tops on covered faces, a search twice as long from another seed found one lower by over 0.1 eV for 29 (18%), by 1.12 eV at most, and only a higher one for 25. It found one for 1 of the 2 that had none.", "In 14 random cases with no spin in the narrower cells, VASP's r²SCAN+rVV10 gave the saddles' heights over their two ends within 0.008 eV of this program's on average (1.0% of their mean size), and 0.04 eV at worst."], "outcome": "The top is a saddle that was converged on DFT's forces, with a negative curvature along its mode. DFT relaxations from its two sides gave the structures before and after it. Those could stop at 0.05 eV/Å, so either may be a shelf and no true minimum. It's the highest point of a path of several stages, not all of which DFT followed. The reactants are still whole on both sides of this saddle, so it only changes how they're bound. ", "top_above_the_reactants_eV": {"covered": {"rev-vdW-DF2": 0.3, "r²SCAN+rVV10": 0.26, "optB88-vdW": 0.35, "RPBE": 1.29, "range": "1.03 eV, 187% of their mean size (0.09 eV without RPBE)"}, "clean": {"rev-vdW-DF2": 0.05, "r²SCAN+rVV10": 0.05, "optB88-vdW": 0.04, "RPBE": -0.04}}, "top_above_the_free_molecule_eV": {"covered": {"rev-vdW-DF2": -1.2, "r²SCAN+rVV10": -1.46, "optB88-vdW": -1.3, "RPBE": 1.02, "range": "2.48 eV, 199% of their mean size (0.26 eV without RPBE)", "signs": "differ, but only by RPBE's"}, "clean": {"rev-vdW-DF2": -3.96, "r²SCAN+rVV10": -4.35, "optB88-vdW": -3.94, "RPBE": -0.52}}, "rise_of_the_top_from_the_clean_face_eV": {"rev-vdW-DF2": 2.76, "r²SCAN+rVV10": 2.89, "optB88-vdW": 2.64, "RPBE": 1.54, "range": "1.35 eV, 55% of their mean size (0.25 eV without RPBE)", "signs": "agree"}, "rates": {"about": "By transition-state theory, at kT/h over the highest in free energy of the top and the two sides, with no tunnelling, diffusion or count of equivalent paths. Where two fragments meet, a constant is per site, and is to be multiplied by both coverages. The adsorbate's atoms vibrate harmonically on a rigid slab, with imaginary modes and those under 50 cm⁻¹ raised to that, which understates the entropy of what is loosely bound. They leave out the layer's own vibrations and the entropy of its arrangements. The products apart have no energy here, so no rise to them is counted.", "°C": [200, 300, 400], "forward": {"rev-vdW-DF2_zero_point_change_to_the_top_eV": -0.02, "rev-vdW-DF2_prefactor_over_the_top_at_300_°C_per_s": "7.9e+10", "log10_rate_constant_per_s": {"rev-vdW-DF2": [7.9, 8.4, 8.8], "r²SCAN+rVV10": [8.3, 8.7, 9.0], "optB88-vdW": [7.3, 7.9, 8.4], "RPBE": [-2.7, -0.3, 1.3], "range": [11.0, 9.0, 7.7], "range_without_RPBE": [1.0, 0.8, 0.6]}}, "from_the_gas": {"about": "Of an ideal gas that is trapped at every collision, and then either leaves or takes this step, on 15 sites a nm².", "collisions_per_site_and_s_at_10_Pa": [4900.0, 4400.0, 4100.0], "log10_chance_per_collision": {"rev-vdW-DF2": [0.0, 0.0, 0.0], "r²SCAN+rVV10": [0.0, 0.0, 0.0], "optB88-vdW": [0.0, 0.0, 0.0], "RPBE": [-18.8, -16.7, -15.2], "range": [18.8, 16.7, 15.2], "range_without_RPBE": [0.0, 0.0, 0.0]}}}, "in_rev-vdW-DF2": {"apart": {"Mo(N(CH3)2)4*": "no bond to the slab"}, "along_the_path": {"before": {"eV_against_the_top_on_the_structures_mesh": -0.16, "parting_Mo1–N15_Å": 1.92, "bonded": "Mo to 1 Si"}, "top": {"eV_against_the_top_on_the_structures_mesh": 0.0, "parting_Mo1–N15_Å": 2.02, "bonded": "Mo to 1 Si"}, "after": {"eV_against_the_top_on_the_structures_mesh": -0.52, "parting_Mo1–N15_Å": 2.35, "bonded": "Mo to 1 Si; N to 1 Si"}}, "at_the_top": {"bonds_to_the_slab_Å": {"Mo1–Si(l)": [2.9]}, "own_bonds_Å": {"Mo1–N6": 1.99, "C2–N6": 1.45, "N6–C7": 1.46, "Mo1–N15": 2.02, "C11–N15": 1.47, "N15–C16": 1.46, "Mo1–N24": 1.93, "C20–N24": 1.46, "N24–C25": 1.45, "Mo1–N33": 1.96, "C29–N33": 1.45, "N33–C34": 1.45}, "bader_charge_e": 0.56, "bader_charges_e": {"Mo1": 1.87, "C2": 0.34, "N6": -1.03, "C7": 0.33, "C11": 0.29, "N15": -1.07, "C16": 0.3, "C20": 0.32, "N24": -1.04, "C25": 0.3, "C29": 0.3, "N33": -1.06, "C34": 0.33}, "work_function_eV": {"the_layer_alone": 5.12, "with_it": 3.44}, "moment_of_the_cell_μB": 0.67, "wavenumbers_cm-1": "72i 39 50 62 66 77 90 107 114 118 131 144 148 152 163 165 180 185 196 199 211 224 229 238 246 253 257 274 277 304 314 326 333 359 369 492 523 536 564 882 910 925 932 1013 1018 1022 1029 1036 1043 1047 1048 1077 1084 1088 1100 1113 1121 1136 1141 1196 1216 1218 1220 1369 1373 1379 1382 1386 1392 1393 1398 1400 1406 1409 1413 1414 1417 1420 1423 1426 1432 1436 1437 1440 1443 1446 1453 2845 2863 2870 2872 2875 2879 2882 2892 2895 2903 2912 2922 2929 2935 2936 2941 2951 2995 2998 3013 3015 3024 3038 3044", "structure_Å": "Mo1 0.00 0.00 4.91; C2 -0.75 -0.70 7.81; H3 -0.80 -1.70 7.35; H4 -1.75 -0.47 8.23; H5 -0.04 -0.75 8.65; N6 -0.34 0.31 6.85; C7 -0.33 1.63 7.46; H8 0.00 2.39 6.74; H9 -1.34 1.91 7.81; H10 0.34 1.65 8.34; C11 -2.04 2.02 4.22; H12 -3.02 2.23 3.75; H13 -1.27 2.45 3.55; H14 -2.01 2.54 5.19; N15 -1.85 0.58 4.36; C16 -2.92 -0.03 5.15; H17 -2.77 -1.12 5.26; H18 -3.89 0.10 4.62; H19 -2.99 0.42 6.15; C20 2.50 1.16 6.01; H21 2.29 0.35 6.72; H22 3.50 0.98 5.56; H23 2.54 2.12 6.55; N24 1.51 1.20 4.94; C25 1.70 2.38 4.10; H26 2.74 2.43 3.73; H27 1.50 3.30 4.69; H28 1.03 2.36 3.23; C29 -0.33 -2.93 5.07; H30 -1.31 -2.62 4.67; H31 -0.45 -3.29 6.11; H32 -0.01 -3.79 4.45; N33 0.63 -1.85 4.98; C34 1.96 -2.23 5.43; H35 1.98 -2.36 6.53; H36 2.26 -3.18 4.96; H37 2.71 -1.47 5.14; Si(l) 0.24 0.08 2.02"}}, "notes": ["Mo(N(CH3)2)4* is bound differently on the clean face (Mo to 4 Mo; N to 1 Mo (×3)), so the two faces' values are of unlike states.", "Mo(N(CH3)2)4* is taken as it lands from the gas, with no full bond from its Mo to the slab. A form with one may be much lower, and may be the one in which it lands on another face.", "Where a top lies below the reactants or the products, the barrier is only the rise to the higher of those."], "doubts": ["Some of these results are doubtful; see the notes after them."], "notes_on_the_results": {"doubts": ["Mo(N(CH3)2)4* has no bond to the surface, but a Bader charge of +0.54 e in rev-vdW-DF2. The energy of such a transfer of charge depends on the cell's area, and these functionals tend to overstate it.", "In rev-vdW-DF2 1 of 4 starts of Mo(N(CH3)2)4* on the clean face didn't stay as they were. The lowest of those became Mo(N(CH3)2)3* + N(CH3)2*, 0.15 eV above the given state, which may be short-lived.", "The top moves distant atoms of the slab or the layer by up to 0.46 Å, so its energy may include a change of the face itself."]}, "run_times": ["a search for a fragment's layers with the learned potential PET-MAD (137 atoms): 3,176 s on 16 vCPUs (AMD EPYC).", "anneals by molecular dynamics, and relaxations with a learned potential, and not DFT (120 atoms): 84 s on one shared H100.", "relaxations with a learned potential, and not DFT (120 atoms): 1 s on one shared H100.", "rev-vdW-DF2 relaxation of a slab in our DFT code, 5 runs (120 atoms): 150 to 230 s each on 16 vCPUs (AMD EPYC, Intel Xeon).", "rev-vdW-DF2 single point on a slab in our DFT code, with a search for lower electronic states, 2 runs (120 atoms): 283 to 469 s each on 16 vCPUs (AMD EPYC, Intel Xeon).", "a search for a fragment's poses with the learned potential PET-MAD (157 atoms): 2,136 s on 16 vCPUs (AMD EPYC).", "a search for a step's saddles with the learned potential PET-MAD (157 atoms): 4,887 s on 16 vCPUs (Intel Xeon).", "a run of our DFT code that needed more memory, 2 runs (120 to 157 atoms): 296 to 28,678 s each on 16 vCPUs (AMD EPYC, Intel Xeon).", "rev-vdW-DF2 search for a saddle and its ends in our DFT code, with the learned potential PET-MAD choosing the steps (157 atoms): 16,207 s on 32 vCPUs (AMD EPYC).", "rev-vdW-DF2 single point on a slab in our DFT code, with a search for lower electronic states, 2 runs (120 to 157 atoms): 508 to 638 s each on 32 vCPUs (AMD EPYC, Intel Xeon).", "r²SCAN+rVV10 single point on a slab in our DFT code, with a search for lower electronic states (120 atoms): 301 s on 16 vCPUs (AMD EPYC).", "optB88-vdW single point on a slab in our DFT code, with a search for lower electronic states (120 atoms): 123 s on 16 vCPUs (AMD EPYC).", "RPBE single point on a slab in our DFT code, with a search for lower electronic states (120 atoms): 168 s on 16 vCPUs (AMD EPYC).", "r²SCAN+rVV10 single point on a slab in our DFT code, with a search for lower electronic states (157 atoms): 358 s on 32 vCPUs (AMD EPYC).", "optB88-vdW single point on a slab in our DFT code, with a search for lower electronic states (157 atoms): 429 s on 32 vCPUs (AMD EPYC).", "RPBE single point on a slab in our DFT code, with a search for lower electronic states (157 atoms): 262 s on 32 vCPUs (AMD EPYC).", "rev-vdW-DF2 force constants of an adsorbate by finite differences in our DFT code, 7 runs (157 atoms): 3,065 to 6,355 s each on 16 vCPUs (AMD EPYC, Intel Xeon)."]}